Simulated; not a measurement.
{"formula": "RbMn(SO4)2", "space_group": "C2/m", "property": "band gap", "method": {"name": "HSE06, without phonons or spin–orbit coupling", "program": "dft", "known_error": "In our tests on 44 magnetic insulators of 3d metals, HSE06 missed the measured gap, mostly an edge of absorption, by 0.7 eV on average, and was usually too wide."}, "notes": ["Whether the gap is direct is judged in the zone of the magnetic cell, which is twice as large as the crystal's primitive cell and folds its bands.", "Excitations within a partly filled d shell can absorb light far below this gap.", "The remaining notes are on the crystal's structure and ground state.", "r²SCAN+U can choose the wrong magnetic order, or give one to a crystal that really has none."], "structure": {"cell": {"a": 8.511, "b": 5.096, "c": 8.173, "beta": 92.54}, "sites": [["Rb", "2a", 0, 0, 0], ["Mn", "2c", 0, 0, 0.5], ["S", "4i", 0.372, 0, 0.6892], ["O", "4i", 0.2481, 0, 0.5616], ["O", "4i", 0.3203, 0, 0.8559], ["O", "8j", 0.0238, 0.2628, 0.3298]], "relaxed_in": "r²SCAN+U (U = 1.7 eV on Mn)", "starting_structure": "a calculated one, made by putting other elements into a structure from the Materials Project or the Crystallography Open Database and relaxing it with the learned potential PET-OMat"}, "values": {"band_gap_eV": 3.06, "gap_type": "indirect, but nearly direct", "least_direct_gap_eV": 3.07, "sizes_of_the_largest_moments_within_atomic_spheres_μB": {"Mn": 3.42}}, "ground_state": {"method": "r²SCAN+U", "program": "dft", "energy_above_hull_meV_per_atom": 0, "band_gap_eV": 1.54, "magnetic_order": "antiferromagnetic"}, "run_times": {"this_property": ["HSE06 single point with band energies (24 atoms, 32 k-points, bands at 1 k-point, spin-polarised): 44 s on 32 vCPUs (Intel Xeon)."]}}